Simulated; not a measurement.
{"formula": "CsC6HO4Cl2·2H2O", "space_group": "P2_1/c", "property": "spin–orbit splittings at the band edges", "method": {"name": "r²SCAN with spin–orbit coupling", "program": "dft", "known_error": "In our tests on 11 semiconductors with no atom heavier than tellurium, r²SCAN's split-off energies were typically 5% under the measured ones (in Carrier and Wei, arXiv:cond-mat/0403409), while its gaps are usually too narrow, and its spin splittings have had only one test against measurement (Sakano et al., arXiv:1205.3005)."}, "notes": ["The bands, and so the gap, were made self-consistent with spin–orbit coupling, with no atom moved.", "The crystal has an inversion, which with time reversal keeps every level twofold, so no band's spins are split.", "Coordinates of k are in the reciprocal axes of the conventional cell.", "The remaining notes are on the crystal's structure and ground state.", "The gap in r²SCAN+rVV10 is typically 20 to 30% too narrow, by our tests."], "caution": "The crystal's structure or ground state is in some doubt; see the notes after the results.", "structure": {"cell": {"a": 9.332, "b": 6.799, "c": 17.34, "beta": 116.81}, "sites": [["Cs", "4e", 0.1771, 0.0585, 0.1438], ["H", "4e", 0.0631, 0.1263, 0.4443], ["H", "4e", 0.0867, 0.6384, 0.0392], ["H", "4e", 0.2315, 0.5347, 0.1786], ["H", "4e", 0.3756, 0.0332, 0.7705], ["H", "4e", 0.4529, 0.0746, 0.6713], ["C", "4e", 0.3011, 0.6899, 0.4758], ["C", "4e", 0.3022, 0.7386, 0.8985], ["C", "4e", 0.3991, 0.2384, 0.9479], ["C", "4e", 0.4003, 0.1849, 0.5235], ["C", "4e", 0.4402, 0.6778, 0.8966], ["C", "4e", 0.4637, 0.6688, 0.5571], ["O", "4e", 0.0541, 0.6222, 0.0844], ["O", "4e", 0.1782, 0.6437, 0.4811], ["O", "4e", 0.2809, 0.1228, 0.5304], ["O", "4e", 0.3338, 0.0338, 0.7078], ["O", "4e", 0.4381, 0.6101, 0.8259], ["O", "4e", 0.4625, 0.5913, 0.6218], ["Cl", "4e", 0.1225, 0.7293, 0.8054], ["Cl", "4e", 0.2173, 0.2291, 0.8561]], "relaxed_in": "r²SCAN+rVV10", "starting_structure": "a measured one from the Crystallography Open Database"}, "values": {"r²SCAN_gap_without_the_coupling_eV": 1.31, "r²SCAN_gap_with_the_coupling_eV": 1.31, "valence_top_at": "near k = (0.33, 0, −0.17)", "conduction_bottom_at": "Γ", "valence_spin_splitting_meV": 0, "valence_spin_splitting_coefficient_α_eV_Å": 0, "conduction_spin_splitting_meV": 0, "conduction_spin_splitting_coefficient_α_eV_Å": 0}, "ground_state": {"method": "r²SCAN+rVV10", "program": "dft", "energy_above_hull_meV_per_atom": 233, "magnetic_order": "none"}, "notes_on_the_results": {"notes": ["Without the coupling, neither edge is a threefold level that lies clear of the other bands, so no split-off energy is given.", "The remaining notes are on the crystal's structure and ground state.", "Its volume ends 6% smaller than in the measured structure from which it began."]}, "run_times": {"this_property": ["r²SCAN single point, 2 runs (80 atoms): 9 s (12 k-points) and 23 s (50 k-points) on 16 vCPUs (AMD EPYC).", "r²SCAN single point with band energies, 3 runs (80 atoms, 12 k-points): from 14 s (bands at 20 k-points) to 37 s (bands at 55 k-points) on 16 vCPUs (AMD EPYC), summing to 76 s.", "r²SCAN+SOC single point with band energies (80 atoms, 12 k-points, with a search for the band edges over many further k-points): 2.4 min on 16 vCPUs (AMD EPYC).", "Together these used 67 vCPU-minutes."]}}